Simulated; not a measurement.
{"formula": "SrLaAlS4", "space_group": "P2_1/m", "property": "band gap under pressure", "method": {"name": "r²SCAN, from cells of slightly less and more volume with the shape and atoms relaxed, at 0 K", "program": "dft", "known_error": "In our tests of r²SCAN on nine mostly stiff crystals without moments, the gap's dE/d ln V was on average 1.0 eV from the measured one and its dE/dP 7 meV per GPa, though a soft crystal's error per GPa can be many times that."}, "notes": ["The remaining notes are on the crystal's structure and ground state.", "The gap in r²SCAN is typically 20 to 30% too narrow, by our tests."], "caution": "Some of these results are doubtful; see the notes after them.", "values": {"gap_slope_with_pressure_meV_per_GPa": -81.1, "gap_slope_with_log_volume_eV": 3.43, "least_direct_gap_slope_with_log_volume_eV": null, "hydrostatic_bulk_modulus_GPa": 42.4}, "structure": {"cell": {"a": 6.668, "b": 6.667, "c": 8.18, "beta": 107.58}, "sites": [["Sr", "2e", 0.2366, 0.25, 0.434], ["La", "2e", 0.2776, 0.25, 0.9466], ["Al", "2e", 0.7327, 0.25, 0.8066], ["S", "2e", 0.9214, 0.25, 0.0832], ["S", "2e", 0.9314, 0.25, 0.6327], ["S", "4f", 0.4969, 0.0035, 0.246]], "relaxed_in": "r²SCAN", "starting_structure": "a calculated one from the Alexandria database"}, "ground_state": {"method": "r²SCAN", "program": "dft", "energy_above_hull_meV_per_atom": 28, "band_gap_eV": 2.16, "magnetic_order": "none"}, "notes_on_the_results": {"notes": ["With 2% less and more volume (steps of 0.02 in ln V), and the shape and atoms relaxed, the pressure changes by +0.90 and −0.80 GPa, which is a bulk modulus of 42.4 GPa. Each 1% of volume changes a by 0.28%, b by 0.47% and c by 0.21%, and the angles too.", "The r²SCAN gap changes by −74 meV when squeezed and by +63 meV when stretched, so dE/d ln V is 3.43 eV and dE/dP is −81.1 meV per GPa.", "The least direct gap changes by −77 meV when squeezed and by +54 meV when stretched. Those make no single slope. The squeezed side alone gives a dE/d ln V of 3.85 eV and the stretched side 2.72, and neither counts as a result.", "In this method a strain lowers the structure's energy, so it is mechanically unstable, and these results are for it with its symmetry kept."]}, "run_times": {"this_property": ["r²SCAN relaxation in a fixed cell, 7 runs (14 atoms, 120 k-points): from 14 s (3 steps) to 24 s (5 steps) on 16 vCPUs (AMD EPYC), summing to 2.2 min.", "r²SCAN single point with band energies, 3 runs (14 atoms, bands at 51 k-points): from 5 s (24 k-points) to 10 s (30 k-points) on 16 vCPUs (AMD EPYC), summing to 23 s.", "Together these used 41 vCPU-minutes."]}}